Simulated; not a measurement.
{"formula": "MgPd2Sb", "space_group": "Fm-3m", "property": "dilute substitutional solute", "of": {"solute": "Mn"}, "method": {"name": "r²SCAN supercell, relaxed in a fixed cell and corrected for its strain", "program": "dft", "known_error": "In pure non-magnetic metals, plain r²SCAN missed 22 measured heats of solution by 0.13 eV on average and up to 0.5, 32 changes of volume by 0.6 Å³ and up to 3.8, with transition metals' the worst, and 18 bindings with a vacancy by 0.07 eV and up to 0.2, and all three heats at saturation were 0.3 to 0.7 eV too high; no compound was checked."}, "notes": ["One atom of Mn took the place of one of Mg or Sb or Pd in a supercell of 64 atoms that repeats every 11.2 Å, and the atoms were relaxed in the fixed cell. Each of three unlike sites was calculated.", "The values leave out spin–orbit coupling."], "structure": {"cell": {"a": 6.49}, "sites": [["Mg", "4a", 0, 0, 0], ["Pd", "8c", 0.25, 0.25, 0.25], ["Sb", "4b", 0.5, 0.5, 0.5]], "relaxed_in": "r²SCAN", "starting_structure": "a calculated one from the Materials Cloud three-dimensional crystals database, as copied in the data set Massive Atomic Diversity"}, "values": {"replaces": "Mg", "heat_of_solution_from_its_element_eV": -0.53, "chemical_potential_of_the_replaced_atom_for_that_heat_from_its_element_eV": -1.15, "heat_of_solution_at_saturation_eV": 0.07, "change_of_volume_Å3_per_solute_atom": -1.3, "solute_moment_μB": 4.2}, "ground_state": {"method": "r²SCAN", "program": "dft", "energy_above_hull_meV_per_atom": 31, "magnetic_order": "none"}, "notes_on_the_results": {"notes": ["Its heat of solution on Mg is −0.53 eV, counted from antiferromagnetic δ-Mn (space group Im-3m, lower in r²SCAN than its usual form), so dissolving it gives off heat. By these energies the host lies above a mixture of other phases, and so can't grow in equilibrium. The conditions that those would set stand in for its growth, with a chemical potential, counted from the element at 0 K, of −1.15 eV for Mg. The heat would be −0.29 eV on Sb and 0.57 eV on Pd. At saturation the heat on Mg is 0.07 eV, with chemical potentials, counted from the elements at 0 K, of −0.60 eV for Mn and −1.15 eV for Mg, in equilibrium with solid PdSb from the Materials Project, solid Mg₂Pd₅Sb from Alexandria, solid MgPdSb from the Materials Project and solid MnPd from the Materials Project. That heat depends on how stable solid Mg₂Pd₅Sb really is, for which only a predicted structure was used. The higher the heat at saturation, the less dissolves. The host lies 31 meV per atom above its competing phases of other formulas, and is taken as level with them for the chemical potentials, which is a convention: setting them by the host and some of those phases could move a heat by many times that much.", "With the Mn on Mg, relaxing moves the nearest atoms: 8 Pd by 0.04 Å inwards; 6 Sb by 0.01 Å outwards. The Mn stays on the site, and as nearest neighbours has 8 Pd at 2.77 Å and 6 Sb at 3.25 Å. By the cell's stress and the host's bulk modulus, each atom of Mn would shrink the crystal by 1.3 Å³, or 8% of a mean atom's volume. The Mn has a moment of 4.25 μB. A real solute's may fluctuate or be screened, which this calculation can't show, and its size and heat depend on it. The cell has a net moment of 4.53 μB, along the solute's.", "On Sb the Mn would change the volume by −7.1 Å³, has a moment of 4.28 μB, and has 8 Pd at 2.72 Å and 6 Mg at 3.24 Å. On Pd it would change the volume by +2.8 Å³, has a moment of 3.94 μB, and has 4 Sb at 2.79 Å, 4 Mg at 2.94 Å and 6 Pd at 3.17 Å.", "No site between the atoms was calculated. Each cell was relaxed again after the Mn had been pushed 0.3 Å off its place, so that no symmetry could hold it. That gained no more than 0.02 eV. A lower form may still have been missed. Zero-point motion and the entropy of vibrations are left out."]}, "run_times": {"this_property": ["Choice of a supercell: 3 s on 16 vCPUs (AMD EPYC).", "r²SCAN single point, 3 runs (4 atoms, 2,000 k-points): 9 to 13 s each on 4 vCPUs (Intel Xeon), summing to 33 s.", "r²SCAN single point, 6 runs (64 atoms, spin-polarised): from 22 s (3×3×3 k-mesh) to 1.7 min (5×5×5 k-mesh) on 16 vCPUs, summing to 6.4 min.", "r²SCAN relaxation in a fixed cell, 12 runs (64 atoms, 3×3×3 k-mesh): from 14 s (3 steps) to 4.4 min (spin-polarised, 5 steps) on 16 vCPUs, summing to 18 min.", "Together these used 6.4 vCPU-hours.", "Its runs, timed or not, include those on the perfect crystal, but not any shared ones behind its elements' energies and its competing phases."]}}